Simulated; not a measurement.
{"formula": "Mg4Rh2GaSi", "space_group": "P-6m2", "property": "orbital make-up of the electronic states", "method": {"name": "r²SCAN, with Löwdin's projections of the states", "program": "our DFT code", "known_error": "In our tests on 61 crystals, our DFT code and VASP agreed within 0.05 eV on a centre and 1 point on a share nine times in ten, but another choice of orbitals often changes a share by 10 to 60% of itself, and typically moves a centre by 0.1 eV, or by 0.3 for an early metal's d and 0.7 for a metal's p."}, "notes": ["Our DFT code projects the states on free atoms' orbitals, made orthogonal by Löwdin's method, and our own script averages over energy, so counts and shares are approximate.", "A shell's centre is the mean energy of the middle 80% of its filled states, over all its element's atoms, and its marks are the means around their 10% and 90% points. Its count includes its share of the bonds, so a formally empty shell has one too.", "Energies are from the Fermi level, and states are counted down to −12 eV, or −17 for Ga 4s, Ga 4p and Si 3p. A shell may have gaps between its marks, so its centre is a mean and needn't be a level. Weight in a distant band can pull a mark far out, and the centre too.", "Densities of states are of both spins, and are converged to about 5%, except beside narrow peaks and in dips. Those at the Fermi level are averaged over about 0.1 eV, so beside a steep edge they take in its tail.", "The rest of the states lies in shells that aren't named, such as most elements' outer s, or in no orbital, as between the atoms. Most metals' empty p shells aren't projected on, so their neighbours' counts and shares take in part of that weight."], "structure": {"cell": {"a": 4.22, "c": 8.893}, "sites": [["Mg", "2g", 0, 0, 0.3352], ["Mg", "2h", "1/3", "2/3", 0.1667], ["Rh", "1a", 0, 0, 0], ["Rh", "1d", "1/3", "2/3", 0.5], ["Ga", "1e", "2/3", "1/3", 0], ["Si", "1f", "2/3", "1/3", 0.5]], "relaxed_in": "r²SCAN", "starting_structure": "a calculated one from the Open Quantum Materials Database"}, "values": {"filled_shells": {"Rh 4d": {"electrons_per_atom": 8.7, "centre_eV": -2.62, "lower_mark_eV": -4.3, "upper_mark_eV": -1.2}, "Ga 4s": {"electrons_per_atom": 1.4, "centre_eV": -6.71, "lower_mark_eV": -8.3, "upper_mark_eV": -2.5}, "Ga 4p": {"electrons_per_atom": 2.8, "centre_eV": -2.92, "lower_mark_eV": -5.0, "upper_mark_eV": -0.4}, "Si 3p": {"electrons_per_atom": 3.4, "centre_eV": -3.23, "lower_mark_eV": -5.3, "upper_mark_eV": -0.5}}, "states_at_the_fermi_level_per_eV_per_atom": 0.42, "mean_states_per_eV_per_atom_in_ranges_from_the_fermi_level": {"−1.5 to 0 eV": 0.48, "−0.3 to 0 eV": 0.51, "0 to 0.3 eV": 0.32, "0 to 1.5 eV": 0.21}, "shares_at_the_fermi_level_percent": {"Rh 4d": 25, "Ga 4p": 24, "Si 3p": 17, "Ga 4s": 2, "the rest": 32}, "states_at_the_fermi_level_per_eV_per_atom_of_its_element": {"Rh 4d": 0.42, "Ga 4s": 0.071, "Ga 4p": 0.79, "Si 3p": 0.58}}, "ground_state": {"method": "r²SCAN", "program": "our DFT code", "energy_above_hull_meV_per_atom": 24, "magnetic_order": "none"}, "notes_on_the_results": {"notes": ["Within 1.5 eV of the Fermi level the density of states, per eV and atom and averaged over about 0.1 eV, is highest (0.59) at −1.00 eV. Within 1.5 eV of the Fermi level it is lowest (0.17) at +0.60 eV."]}, "run_times": {"this_property": ["Our DFT code, r²SCAN single point with density of states (8 atoms, 400 k-points, 2,592-point k-mesh for the density of states): 57 s on 4 vCPUs (AMD EPYC)."]}}